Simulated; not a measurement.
{"formula": "ZnBeTe2", "space_group": "Pmn2_1", "property": "point defect", "of": {"defect": "Te vacancy", "site": ["Te", "2a", 0, 0.8625, 0.229]}, "method": {"name": "HSE06 supercell at one k-point, with the atoms held where r²SCAN+rVV10 left them after a search in PBEsol, and corrected for its size", "program": "VASP 6.6.1, with our DFT code for the band gap and the permittivities, and pydefect 0.10.1 for the correction", "known_error": "Seven anion vacancies' levels were 0.5 eV from measured ones on average."}, "notes": ["Charges from +2 to −4 were calculated, in a supercell of 48 atoms whose images lie 10.2 Å apart. There, at one mean-value k-point, away from Γ, VASP relaxed 21 defect structures with PBEsol, and then, with r²SCAN+rVV10, the best at each charge that the defect held. A relaxation stops, often at its first step in the second functional, once it is predicted to gain under 4 meV more in the first or 8 meV in the second, and that gain is counted. One that runs out of steps may have up to 50 meV left. The size correction (after Kumagai and Oba) uses a static permittivity of 9.2 to 9.4 by axis. Of two sites it is on the one that is lowest at a charge of +2, by 0.24 eV in PBEsol. Its other charges were started only there, and on another site its levels may differ.", "Only the nearest neighbours are listed, so longer bonds may be left out.", "The remaining notes are on the crystal's structure and ground state.", "The gap in r²SCAN+rVV10 is typically 20 to 30% too narrow, by our tests.", "With spin–orbit coupling a gap in r²SCAN+rVV10 is usually too narrow, so it needn't be nearer the real one than the gap without."], "caution": "Some of these results are doubtful; see the notes after them.", "values": {"host_band_gap_eV": 2.63, "stable_charges": [2, 0, -2], "further_charges_may_be_stable": true, "transition_levels": [{"charges": "+2/0", "above_valence_band_eV": 0.79, "below_conduction_band_eV": 1.84}, {"charges": "0/-2", "above_valence_band_eV": 1.71, "below_conduction_band_eV": 0.92}]}, "structure": {"cell": {"a": 4.134, "b": 8.298, "c": 5.859}, "sites": [["Zn", "2a", 0, 0.1342, 0], ["Be", "2a", 0, 0.6169, 0.0014], ["Te", "2a", 0, 0.3887, 0.2672], ["Te", "2a", 0, 0.8625, 0.229]], "relaxed_in": "r²SCAN+rVV10", "starting_structure": "a calculated one from the Alexandria database"}, "ground_state": {"method": "r²SCAN+rVV10", "program": "our DFT code", "energy_above_hull_meV_per_atom": 13, "magnetic_order": "none"}, "notes_on_the_results": {"notes": ["VASP then ran HSE06 on seven of the defect's structures and on the perfect cell, with the atoms held. Those are the states that were stable in r²SCAN or might become so, and the hybrid hasn't tested any other charge. The valence-band top is the perfect cell's highest level, moved by r²SCAN's step from its k-point to the true top, and the gap of 2.6 eV is HSE06's by our DFT code. These values leave out spin–orbit coupling, which narrows the ground state's gap by 0.25 eV.", "The study in r²SCAN has these doubts. A charge more negative than −2 would be unusual for this defect, and isn't counted. Its last electrons may be trapped on the host's atoms beside it. With the Fermi level at the conduction-band bottom, Zn on Te's site and a distant vacancy of Zn together cost 1.1 eV less, so there this vacancy may turn into such a pair. Whether a charge more negative than −2 is stable isn't known, since that turns on an energy that this method can't give. The hybrid ran only on its structures, so a level beside a charge of −3 isn't settled here either.", "As the Fermi level rises through the gap, the defect's charge goes from +2 to 0, then −2. (+2/0) lies 0.79 eV above the valence-band top and 1.84 eV below the conduction-band bottom. It takes more than one electron at once (negative U), and there the charge +1 lies 0.43 eV higher. (0/−2) lies 1.71 eV above the valence-band top and 0.92 eV below the conduction-band bottom. It takes more than one electron at once (negative U), and there the charge −1 lies 0.11 eV higher.", "Counting from the valence-band top, the study from r²SCAN+rVV10's energies, in the same gap, has (+2/0) at 0.63 eV; (0/−2) at 1.56 eV; (−2/−3) at 2.55 eV. Not all of that study's levels are settled.", "At a charge of +2, its nearest Be (at first 2.44 Å away) moves about 0.55 Å outwards, and its 3 nearest Zn (at first 2.61 Å away) move about 0.5 Å outwards. At a charge of 0, its nearest Be (at first 2.44 Å away) moves about 0.4 Å outwards, and its 3 nearest Zn (at first 2.61 Å away) move by up to 0.4 Å outwards and 0.8 Å inwards. At a charge of −2, one Zn atom nearby moves 1.7 Å towards the site, and then has 1 Be at 2.31 Å and 1 Zn at 2.80 Å, while one other Zn atom moves 1.3 Å towards the site.", "HSE06 often makes so wide a gap too narrow, by a few tenths of an eV or, in the widest, by over 2 eV, so levels may lie further from one edge or both than is given, and one just inside the true gap may be missed."]}, "run_times": {"this_property": ["Our DFT code, r²SCAN single point, 2 runs (8 atoms): 7 s (48 k-points) and 15 s (210 k-points) on 4 vCPUs (AMD EPYC).", "Our DFT code, r²SCAN single point with band energies, 2 runs (8 atoms, 48 k-points): 13 s (bands at 18 k-points) and 26 s (bands at 87 k-points) on 4 vCPUs (AMD EPYC).", "Our DFT code, HSE06 single point with band energies (8 atoms, 64 k-points, bands at 1 k-point): 46 s on 16 vCPUs (Intel Xeon).", "Our DFT code, r²SCAN single point with band energies (8 atoms, 108 k-points, bands at 4 k-points): 11 s on 4 vCPUs (Intel Xeon).", "Our DFT code, r²SCAN DFPT Γ-point phonons, permittivity and Born charges with their ground state (8 atoms, 80 k-points, 350-point k-mesh for the density and further k-points of its own for the field's response): 74 s on 16 vCPUs (Intel Xeon).", "pydefect, finite-size charge corrections, 29 runs: 1 to 3 s each on 4 vCPUs (AMD EPYC), summing to 68 s.", "Its runs, timed or not, include those on the perfect crystal, and the semilocal search for the defect's structures."]}}